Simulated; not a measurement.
{"step": "Hf(CH3O)(MeCp)2(CH3)(NH)* + H* → Hf(CH3O)(MeCp)2(NH)* + CH4*", "abbreviations": {"MeCp": "methylcyclopentadienyl, C6H7"}, "face": "HfN(100)", "about": "Part of a network of reactions for the thermal atomic layer deposition of HfN on itself. The slab was cut from the crystal at rev-vdW-DF2's lattice (a = 4.529 Å), and is 6.9 Å thick, with its lowest 50% of atoms held and Hf and N outermost. In rev-vdW-DF2 it had the lowest surface energy of 6 endings with the film's own formula, of 6 low-index faces that aren't polar, each in its smallest cell. In rev-vdW-DF2's tests of this slab with Cl, CO and an adatom, a finer k-mesh than the energies' moved an energy of adsorption by up to 0.02 eV (1.1%), a wider cell (where the site was the same) by 0.01 eV (0.6%), and more held layers by 0.07 eV (3.0%), where the percentages are of those energies' mean size. Its low work function can bring the program's warning of density in the vacuum, but 7.5 Å more vacuum moved the energies of NH₃, NH₂ and Br by at most 0.001 eV (0.1% of their binding). Vibrations are taken on a rigid slab, so by the reduced mass the stretch of a bond to one of its N, other than H's, can be a quarter or more too low.", "method": "Plane-wave PAW DFT in our DFT code. rev-vdW-DF2 made the structures and vibrations, from starts that learned potentials proposed, and r²SCAN+rVV10, optB88-vdW and RPBE are single points on those structures. optB88-vdW is close kin to rev-vdW-DF2, so their agreement shows little, and RPBE has no dispersion, so it binds large fragments too weakly. A star marks what is adsorbed. Each fragment is alone in its cell on a clean face, where a film that grows is crowded and rough. Energies are electronic, with no zero-point energy unless they say so. The slab is Hf60N60, with its lowest 60 atoms held, in a cell of 1.54 nm² by 27.5 Å, with a dipole correction. Its k-mesh is 2×2 shifted for structures and 3×3 shifted for energies, which are extrapolated from a Gaussian smearing of 0.2 eV. Each energy had a search for lower electronic states. rev-vdW-DF2's also tested for a magnet, and the other methods have spin only where it found one. Wavenumbers are with the slab held still, so by the reduced mass the stretch of a bond to one of its atoms is too low, by up to about half where that atom is much the lighter. Reactants and products are each at their lowest found, and apart, from runs that aren't among those timed here. Atoms count as bonded within 1.22 times the sum of their covalent radii plus 0.1 Å, and hollows of different stacking aren't told apart.", "search": "The learned potential PET-MAD began 36 scans and 80 guesses with the bonds half made, and refined the lowest, which it also tried at 24 other places. Another learned potential climbed from 32 copies of the lowest tops. DFT tried 2 of the lowest paths, and a lower one may exist. Moves between sites and conformers are taken to be faster than the step. One calculator jumped between all these structures, which is the likely cause of any warning on its trajectory's energy.", "known_errors": ["Against 15 barriers of small molecules on Ru, Rh, Ir and NiAl, derived from measurements (three are those of functionals that match molecular beams, one of them RPBE), the mean absolute error was 0.41 eV (46% of the mean size) in rev-vdW-DF2, 0.50 (55%) in r²SCAN+rVV10, 0.35 (39%) in optB88-vdW and 0.16 (18%) in RPBE. On average rev-vdW-DF2 put the 7 from the gas 0.56 eV (77%) too low, the 5 splittings on the surface 0.29 eV (31%) too low and the 3 recombinations 0.28 eV (22%) too high. In rev-vdW-DF2, 29 differences between them of over 0.2 eV (0.87 on average) were 58% off, and 86% had the right sign. So rev-vdW-DF2 missed our pass mark (0.2 eV and 25%, with differences under 50% off and 85% right in sign). RPBE met it. Trends between faces are barely tested. No measured case had a halogen, a precursor or a large ligand, or was on Mo or a silicide.", "In all 26 whole reactions that were checked against tabulated enthalpies (of metal halides, carbonyls and RuO₄), all four methods put the way from the gaseous precursor to the film too far uphill, by a mean 1.6 to 1.9 eV a molecule (47% to 57% of the mean size). Their spread doesn't show this error, and how it's shared among the steps is unknown.", "A random 162 steps were searched again on PET-MAD alone, about three times as hard and from another seed. In rev-vdW-DF2 its top was over 0.1 eV lower (about 14% of a typical barrier) in 24, and that much higher in 11. Only 10 of the lower ones were converged saddles that lead to the products, and those were at most 0.5 eV lower.", "As a test of the program alone, VASP made r²SCAN+rVV10 single points on the same structures for 1099 steps of smaller fragments without spin. Its barriers differed from our DFT code's by a mean 0.004 eV (0.6% of their mean size), and by at most 0.03."], "outcome": "The top is a saddle that was converged on DFT's forces, with a negative curvature along its mode. DFT relaxations from its two sides gave the structures before and after it. Those could stop at 0.05 eV/Å, so either may be a shelf and no true minimum.", "reaction_energy_eV": {"r²SCAN+rVV10": -0.6, "optB88-vdW": -0.63, "RPBE": -0.21, "signs": "agree"}, "in_rev-vdW-DF2": {"apart": {"Hf(CH3O)(MeCp)2(CH3)(NH)*": "Hf to 1 Hf; C to 1 Hf; O to 1 Hf; N to 1 Hf", "H*": "H to 1 Hf", "Hf(CH3O)(MeCp)2(NH)*": "Hf to 4 Hf and 1 N; C to 1 Hf (×2); O to 1 Hf; N to 1 Hf", "CH4*": "no bond to the slab"}, "along_the_path": {"before": {"eV_against_the_top_on_the_structures_mesh": -0.56, "parting_Hf1–C2_Å": 2.44, "forming_C2–H39_Å": 2.48, "bonded": "Hf to 4 Hf and 1 N; C to 1 Hf (×2); H to 1 Hf; O to 1 Hf; N to 1 Hf; H to 1 N"}, "top": {"eV_against_the_top_on_the_structures_mesh": 0.0, "parting_Hf1–C2_Å": 2.81, "forming_C2–H39_Å": 1.53, "bonded": "Hf to 4 Hf and 1 N; C to 1 Hf (×2); H to 1 Hf; O to 1 Hf; N to 1 Hf; H to 1 Hf and 1 N"}, "after": {"eV_against_the_top_on_the_structures_mesh": -3.0, "parting_Hf1–C2_Å": 7.1, "forming_C2–H39_Å": 1.11, "bonded": "Hf to 4 Hf and 1 N; C to 1 Hf (×2); O to 1 Hf; N to 1 Hf"}}, "at_the_top": {"bonds_to_the_slab_Å": {"Hf1–N(s)": [2.31], "Hf1–Hf(s)": [3.25, 3.25, 3.38, 3.52], "C2–Hf(s)": [2.44], "C24–Hf(s)": [2.61], "H25–Hf(s)": [2.1], "O36–Hf(s)": [2.13], "N37–Hf(s)": [2.06], "H39–N(s)": [1.31], "H39–Hf(s)": [2.06]}, "own_bonds_Å": {"Hf1–C2": 2.81, "Hf1–H5": 2.3, "C6–C10": 1.5, "C10–C11": 1.39, "Hf1–C13": 2.47, "C11–C13": 1.45, "Hf1–C15": 2.83, "C13–C15": 1.45, "C10–C17": 1.43, "C15–C17": 1.4, "C19–C23": 1.49, "Hf1–C24": 2.4, "C23–C24": 1.49, "Hf1–C26": 2.81, "C24–C26": 1.48, "C26–C28": 1.38, "C23–C30": 1.38, "C28–C30": 1.43, "Hf1–O36": 2.22, "C32–O36": 1.42, "Hf1–N37": 2.03}, "bader_charge_e": -1.21, "bader_charges_e": {"Hf1": 2.19, "C2": -0.52, "C6": 0.04, "C10": -0.03, "C11": -0.09, "C13": -0.33, "C15": -0.13, "C17": -0.08, "C19": 0.03, "C23": -0.05, "C24": -0.48, "C26": -0.13, "C28": -0.04, "C30": -0.05, "C32": 0.51, "O36": -1.23, "N37": -1.46}, "work_function_eV": {"clean": 2.87, "with_it": 3.69}, "d_band_centre_of_the_bonded_atoms_when_clean_eV": 1.44, "largest_move_of_a_slab_atom_Å": 0.27}}, "notes": ["Whatever has over nine atoms other than H is in a wider cell than the rest. Each energy is taken against its own cell's clean slab."], "run_times": ["a search for a fragment's poses with the learned potential PET-MAD (158 atoms): 2,524 s on 16 vCPUs (AMD EPYC).", "a search for a step's saddles with the learned potential PET-MAD (159 atoms): 8,694 s on 16 vCPUs (AMD EPYC).", "rev-vdW-DF2 search for a saddle and its ends in our DFT code, with the learned potential PET-MAD choosing the steps, 2 runs (159 atoms): 2,423 to 7,828 s each on 16 vCPUs (AMD EPYC, Intel Xeon).", "rev-vdW-DF2 relaxation of a slab in our DFT code (120 atoms): 125 s on 16 vCPUs (AMD EPYC).", "a run of our DFT code that needed more memory, 8 runs (120 to 159 atoms): 263 to 1,688 s each on 16 vCPUs (AMD EPYC, Intel Xeon).", "rev-vdW-DF2 single point on a slab in our DFT code, with a search for lower electronic states, 2 runs (120 to 159 atoms): 581 to 1,102 s each on 32 vCPUs (AMD EPYC, Intel Xeon).", "r²SCAN+rVV10 single point on a slab in our DFT code, with a search for lower electronic states, 2 runs (120 to 159 atoms): 994 to 1,328 s each on 16 vCPUs (Intel Xeon).", "optB88-vdW single point on a slab in our DFT code, with a search for lower electronic states, 2 runs (120 to 159 atoms): 323 to 688 s each on 16 vCPUs (Intel Xeon).", "RPBE single point on a slab in our DFT code, with a search for lower electronic states, 2 runs (120 to 159 atoms): 226 to 287 s each on 16 vCPUs (AMD EPYC, Intel Xeon).", "rev-vdW-DF2 single point on a slab in our DFT code, with a search for lower electronic states (120 atoms): 122 s on 16 vCPUs (AMD EPYC).", "searches for saddles and their ends with a learned potential, and not DFT (159 atoms): 36 s on one shared H100.", "rev-vdW-DF2 force constants of an adsorbate by finite differences in our DFT code, 7 runs (159 atoms): 1,500 to 2,614 s each on 32 vCPUs (AMD EPYC)."]}